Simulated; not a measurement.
{"formula": "Pr3TaO7", "space_group": "Cmcm", "property": "lattice thermal conductivity", "of": {"temperature_K": 300}, "method": {"name": "harmonic phonons by finite displacements in r²SCAN", "program": "Our DFT code for the forces and phonopy 4.13 for the interpolation, with our own scripts for the force constants and sums", "known_error": "In our tests of r²SCAN, 11 of 136 crystals with a measured structure had an imaginary mode, and in 7 crystals whose lowest mode was at 20i to 73i cm⁻¹, VASP's lay within 9 cm⁻¹ of it."}, "notes": ["Wavevectors q are in the reciprocal axes of the conventional cell.", "Our tests of these vibrations against measurement had no crystal with a partly filled 4f shell in the core.", "The values leave out spin–orbit coupling.", "The remaining notes are on the crystal's structure and ground state.", "A real form can lie above another if it is made at high pressure or temperature. DFT can also misrank two forms, as r²SCAN puts rutile above anatase, and hcp Co above bcc.", "Pr is calculated as trivalent, with its 4f electrons held in the core, so their moment and levels are left out. Its PAW file is pslibrary's, regenerated with an added f projector that was set by agreement with VASP.", "Pr's filled 4f level can really lie above the anions' bands, and narrow the gap greatly.", "The gap in r²SCAN is usually too narrow, unless a real 4f level lies inside it.", "The ground state's values with spin–orbit coupling are our DFT code's without it, plus the changes that VASP finds in r²SCAN, since our DFT code can't add it with our PAW files that hold 4f electrons in the core."], "caution": "Some of these results are doubtful; see the notes after them.", "structure": {"cell": {"a": 11.088, "b": 7.55, "c": 7.718}, "sites": [["Pr", "4a", 0, 0, 0], ["Pr", "8g", 0.2256, 0.2989, 0.25], ["Ta", "4b", 0, 0.5, 0], ["O", "4c", 0, 0.4327, 0.25], ["O", "8g", 0.1308, 0.0241, 0.25], ["O", "16h", 0.1251, 0.3148, 0.535]], "relaxed_in": "r²SCAN", "starting_structure": "a calculated one from the Materials Project"}, "values": {"conductivity_W_per_m_K": null}, "ground_state": {"method": "r²SCAN", "program": "our DFT code", "energy_above_hull_meV_per_atom": 6, "magnetic_order_without_4f_moments": "none"}, "notes_on_the_results": {"notes": ["No conductivity was calculated, since the Boltzmann equation needs every phonon to be real.", "There are imaginary modes at 6 of the 6 wavevectors that were calculated. The lowest calculated mode is 73i cm⁻¹ at the zone-boundary point q = (1, 0, 0). It has 81% of its kinetic energy on Pr and 18% on O, and moves the atoms mostly along b. Pr moves furthest. So the crystal would distort at 0 K, unless zero-point motion prevents it. Heat can make such a structure stable, which harmonic phonons can't show.", "The remaining notes are on the crystal's structure and ground state.", "The crystal lies 6 meV per atom above another structure of this formula, one built by analogy with a form of Nd₃TaO₇, in space group Pnma."]}, "run_times": {"this_property": ["Our DFT code, r²SCAN single point (22 atoms, 48 k-points): 19 s on 4 vCPUs (AMD EPYC).", "Our DFT code, r²SCAN single point, 90 runs: from 9 s (22 atoms, 48 k-points) to 36 s (44 atoms, 24 k-points) on 16 vCPUs (AMD EPYC), summing to 32 min.", "Our DFT code, r²SCAN DFPT permittivity and Born charges with their ground state (22 atoms, 36 k-points, 192-point k-mesh for the field's response in a reduced basis): 3.6 min on 16 vCPUs (AMD EPYC).", "phonopy, phonon spectrum and thermal properties from given force constants (22 atoms): 5 s on 4 vCPUs (AMD EPYC).", "phonopy, phonon density of states from given force constants (22 atoms): 2 s on 4 vCPUs (AMD EPYC).", "Together these used 9.6 vCPU-hours."]}}